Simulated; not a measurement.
{"formula": "MgTiNi2Bi2", "space_group": "I-42d", "property": "electric field gradients and quadrupole couplings", "method": {"name": "r²SCAN", "program": "our DFT code", "known_error": "In our tests on 74 crystals, 83 quadrupole couplings of various elements lay typically 10% from the measured ones, and within 25% four times in five, though small ones can be far off."}, "notes": ["The gradients are for atoms at rest. Vzz is the tensor's principal value of largest size. A coupling is the size of eQVzz/h, for the isotope's tabulated quadrupole moment Q (Stone, IAEA, INDC(NDS)-0833, 2021, and for Bi arXiv:2503.19488). The gradients are calculated with harder PAW data than usual, which can change the gradients at elements other than Bi by about a tenth.", "Spin–orbit coupling is left out, which can move the gradients at and beside Bi. In our tests it moved some heavy elements' by next to nothing, and Bi's in Bi₂Se₃ by over half.", "The gradient at Ni is less sure than the known error says. In our repeats of gradients over 0.3 × 10²¹ V/m² that passed our other checks, our DFT code's and VASP's sizes differed by over a quarter at 17 of 48 sites of Ni and 12 of 44 of Ir, against 4% of all others.", "The remaining notes are on the crystal's structure and ground state.", "Without spin–orbit coupling, the gap in r²SCAN of a compound of Pb, Bi or Po can be far wider than the real one, as it is in PbTe and Bi₂Te₃."], "structure": {"cell": {"a": 6.1, "c": 12.234}, "sites": [["Mg", "4a", 0, 0, 0], ["Ti", "4b", 0, 0, 0.5], ["Ni", "8d", 0.272, 0.25, 0.125], ["Bi", "8c", 0, 0, 0.2455]], "relaxed_in": "r²SCAN", "starting_structure": "a calculated one from the Open Quantum Materials Database"}, "values": {"sites": {"Mg": {"Vzz_1e21_V_per_m2": 0.084, "asymmetry": 0.0, "isotope": "25Mg", "quadrupole_coupling_size_MHz": 0.402, "highest_NQR_line_MHz": 0.121}, "Ti": {"Vzz_1e21_V_per_m2": -0.37, "asymmetry": 0.0, "isotope": "49Ti", "quadrupole_coupling_size_MHz": 2.22, "highest_NQR_line_MHz": 0.475}, "Ni": {"Vzz_1e21_V_per_m2": 3.38, "asymmetry": 0.66, "isotope": "61Ni", "quadrupole_coupling_size_MHz": 13.2, "highest_NQR_line_MHz": 7.08}, "Bi": {"Vzz_1e21_V_per_m2": -9.17, "asymmetry": 0.63, "Vzz_axis": "at right angles to c", "isotope": "209Bi", "quadrupole_coupling_size_MHz": 93.6, "highest_NQR_line_MHz": 15.1}}}, "ground_state": {"method": "r²SCAN", "program": "our DFT code", "energy_above_hull_meV_per_atom": 0, "magnetic_order": "none"}, "notes_on_the_results": {"notes": ["By Löwdin's projections, Bi's p orbital along the axis of Vzz holds 1.34 electrons, and the two across it 1.37 each on average. These counts move charge from anions to cations, so they compare only between sites with like neighbours, and to about 0.03 electron. In our tests an imbalance of under 0.2 electron followed the gradient poorly."]}, "run_times": {"this_property": ["Our DFT code, r²SCAN single point with electric field gradients (12 atoms, 200 k-points, 800 eV cutoff): 83 s on 4 vCPUs (AMD EPYC).", "Our DFT code, r²SCAN single point (12 atoms, 200 k-points): 35 s on 4 vCPUs (AMD EPYC).", "Together these used 7.9 vCPU-minutes."]}}